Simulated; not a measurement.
{"formula": "W7Co6", "space_group": "R-3m", "property": "relaxed structure and formation energy", "method": {"name": "r²SCAN", "program": "dft", "known_error": "On alloys and other crystals with few anions or none in our tests, it missed measured formation enthalpies by 0.05 eV per atom and volumes by 1.5% on average. Its competing phases and elements may have used any of our builds. Put on one zero, their energies agreed within 0.13 meV per atom in nine of ten, but about one magnetic run in fifty ended in another state."}, "notes": ["A learned potential took the relaxation's first steps, and DFT finished it. No distortion of lower symmetry was looked for, except any that an order of spins or orbitals brings, so the crystal may be unstable against one.", "The values with spin–orbit coupling rest on a further run, with no atom moved. All the others leave it out.", "The hull is built from a list of measured and predicted phases of these elements, in the same method. Most of those were relaxed by a learned potential and then loosely by DFT, which in a few left the potential's cell as it was.", "In our tests the cohesive energies of 22 transition metals missed by 0.4 eV per atom on average, and a compound carries its elements' errors in proportion.", "The states at the Fermi level are averaged over about 0.1 eV.", "A label such as W1 counts that element's sites, in the structure's order.", "The formation energy is relative to bcc W and ferromagnetic fcc Co (lower in r²SCAN than its usual form).", "Our list of phases has no other structure of this formula, so none was compared.", "r²SCAN puts the magnetic metals Cr, Fe and Co too low in energy beside many of their compounds, so one that has been made can seem unstable, most of all where that element is among its competing phases. In our tests, the formation energies of CoSb, Co₂P, Zr₂Co, HfCo₂, FeGe, FeSi and Cr₃Si lay about 0.1 to 0.2 eV per atom above measured ones, but those of Pt's alloys with Cr or Fe (CrPt₃, FePt, FePt₃ and Fe₃Pt) lay about as far below."], "values": {"formation_energy_eV_per_atom": 0.091, "energy_above_hull_meV_per_atom": 91, "cohesive_energy_eV_per_atom": 6.38, "band_gap_eV": 0.0, "states_at_fermi_level_per_eV_per_atom": 0.84, "unenhanced_sommerfeld_coefficient_mJ_per_K2_per_mol_of_atoms": 1.97, "density_g_per_cm3": 16.12, "volume_Å3_per_atom": 13.0, "magnetic_order": "none", "formation_energy_with_spin_orbit_eV_per_atom": 0.099, "band_gap_with_spin_orbit_eV": 0.0, "states_at_fermi_level_with_spin_orbit_per_eV_per_atom": 0.73, "dimensions_of_bonding": 3, "is_polar": false, "nearest_neighbours_Å": {"Co–Co": 2.34, "W–Co": 2.46, "W–W": 2.54}, "neighbours": {"W1": "6 Co at 2.46 Å and 6 W at 2.78 Å [icosahedron]", "W2": "6 Co (3 at 2.62 and 3 at 2.69 Å) and 9 W (3 at 2.76, 3 at 3.01 and 3 at 3.06 Å)", "W3": "7 W (1 at 2.67, 3 at 2.78 and 3 at 2.84 Å) and 9 Co (3 at 2.73 and 6 at 2.91 Å)", "W4": "8 W (2 at 2.54 to 2.67 and 6 at 3.01 to 3.06 Å) and 6 Co at 2.58 Å", "Co": "4 Co (2 at 2.34 and 2 at 2.43 Å) and 8 W at 2.46 to 2.91 Å [icosahedron]"}, "lowest_mixture_of_other_formulas": [{"formula": "W", "share_of_atoms": 0.538}, {"formula": "Co", "share_of_atoms": 0.462}], "energy_above_that_mixture_meV_per_atom": 91}, "structure": {"cell": {"a": 4.769, "c": 25.74}, "sites": [["W", "3a", 0, 0, 0], ["W", "6c", 0, 0, 0.1646], ["W", "6c", 0, 0, 0.347], ["W", "6c", 0, 0, 0.4506], ["Co", "18h", 0.1633, 0.8367, 0.7452]], "relaxed_in": "r²SCAN", "before_relaxation": {"source": "a calculated one from the Open Quantum Materials Database", "space_group": "R-3m", "cell": {"a": 4.791, "c": 25.945}, "sites": [["W", "3a", 0, 0, 0], ["W", "6c", 0, 0, 0.1641], ["W", "6c", 0, 0, 0.3473], ["W", "6c", 0, 0, 0.4508], ["Co", "18h", 0.1634, 0.8366, 0.7455]]}}, "notes_on_the_results": {"notes": ["The relaxed crystal is itself among the listed phases, one from OQMD.", "No lower state came from starting with parallel or opposed spins. The relaxation ended with a net 0.26 μB in its cell of 13 atoms, which counts as only a trace, so the final run had no spin."]}, "run_times": {"relaxation_and_ground_state": ["The learned potential PET-OMat, first guess at the structure, which DFT may not use (13 atoms): 13 s on 4 vCPUs (AMD EPYC).", "r²SCAN single point, 3 runs (13 atoms): from 18 s (578 k-points) to 22 s (50 k-points, spin-polarised) on 4 vCPUs (Intel Xeon), summing to 61 s.", "r²SCAN relaxation (13 atoms, 256 k-points, spin-polarised, 7 steps): 5 s on one H100 GPU.", "r²SCAN relaxation (13 atoms, 256 k-points, spin-polarised, 6 steps): 83 s on 4 vCPUs (AMD EPYC).", "r²SCAN single point, 4 runs (13 atoms, 256 k-points, spin-polarised, light settings): 27 to 47 s each on 4 vCPUs (AMD EPYC), summing to 2.4 min.", "r²SCAN single point, 3 runs (spin-polarised, light settings): from 18 s to 31 s (both of those: 13 atoms, 256 k-points) on 16 vCPUs (AMD EPYC), summing to 74 s.", "r²SCAN single point (26 atoms, 128 k-points, spin-polarised, light settings): 2.9 min on 16 vCPUs (AMD EPYC).", "r²SCAN single point with band energies (13 atoms, 256 k-points, bands at 154 k-points): 45 s on 4 vCPUs (Intel Xeon Platinum 8488C).", "r²SCAN single point with density of states (13 atoms, 108 k-points, 864-point k-mesh for the density of states): 31 s on 4 vCPUs (Intel Xeon Platinum 8259CL).", "r²SCAN+SOC single point with density of states (13 atoms, 108 k-points, 864-point k-mesh for the density of states): 38 s on 16 vCPUs (Intel Xeon).", "Together these used 1.7 vCPU-hours and 5 s of an H100."]}}